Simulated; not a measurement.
{"material": "amorphous SiO₂/largely crystalline HfO₂ with an oxide layer of 50% Be and 50% In", "family": "dipole layers between amorphous silica and largely crystalline hafnia", "design": {"dopant": "Be", "codopant": "In", "share": 50}, "added_cations_1e14_per_cm2": {"Be": 3.63, "In": 3.63}, "method": "Learned potentials made this structure. NEP89 quenched the two films, and PET-MAD relaxed them, and then, with every mass set to 25 u, melted the middle of the stack at 5000 K, held it at 3200 K for 4.5 ps, cooled it to 1400 K in 9 ps and then to 100 K, and relaxed it. r²SCAN at 500 eV (PAW, Γ point, dipole correction) then relaxed it for up to 12 steps, towards 0.12 eV/Å. Atoms tagged 0 stayed where the potentials put them, and those tagged 2 moved as one body. The undoped stacks' and crystalline oxides' values were calculated beforehand in the DFT code, with the same PAW files. A threshold shift is the vacuum step of a blank, which is the same stack with a layer of HfO₂, less this stack's.", "check_against_measurements": "This method missed its check: for six elements, differences between mean shifts were 0.32 V off, where 0.25 was allowed and predicting no change gives 0.44. That supports a large change's direction, and not its size. The other quantities are unchecked. No measured shift was compared for Be. No measured shift was compared for In.", "limits": "There is no silicon channel, gate metal or fixed charge, and the layer was put at the interface by hand. The potentials have no explicit long-range electrostatics. PET-MAD's energies favour large dipoles more than r²SCAN's do, so it probably exaggerates differences between layers. The slab's free faces can set its gap. The melt's height is fixed by an assumed volume for each oxide, which the added thickness mostly repeats.", "note": "This is one small glass. Its step scatters from glass to glass by 0.6 to 1.2 V, depending on the layer, so only the mean of many is a prediction. A state's shares are as the DFT code divides it among the atoms, and another division would give other shares.", "zero_of_the_shifts": "The blank only adds HfO₂ to HfO₂, which should shift nothing, yet its vacuum step lies 0.26 ± 0.05 V from that of the stack with no layer, for an unknown cause. So the zero of these shifts is unsure by about that much, and those from the blank were mostly more negative than the measured ones. This layer's mean shift is negative from the blank and positive from the stack with no layer, so the calculation doesn't show which way it moves a threshold.", "threshold_shift_of_all_cells_V": {"mean": -0.078, "standard_error": 0.077, "cells": 125, "mean_from_the_stack_with_no_layer": 0.182}, "r2SCAN": {"vacuum_step_hafnia_less_silica_eV": -0.396, "slab_gap_eV": 3.191, "highest_filled_state_shares": {"Si": 0.0, "O": 0.95, "Hf": 0.04, "In": 0.0, "Be": 0.0}, "lowest_empty_state_shares": {"Si": 0.04, "O": 0.51, "Hf": 0.04, "In": 0.39, "Be": 0.02}, "threshold_shift_V": -1.696, "largest_force_left_eV_per_angstrom": 0.2, "dopants": {"Be": {"effective_coordination_number": 2.85, "oxygen_bond_angstrom": 1.536, "share_of_its_oxygens_on_Si": 0.73, "share_of_its_oxygens_on_Hf": 0.27}, "In": {"effective_coordination_number": 5.02, "oxygen_bond_angstrom": 2.131, "share_of_its_oxygens_on_Si": 0.37, "share_of_its_oxygens_on_Hf": 0.63}}, "Si_O_Si_bridges": 42, "oxygens_on_one_Si": 12, "O_O_bonds": 0}, "structure_from_the_learned_potentials": {"cell_angstrom": [10.5, 10.5, 28.0], "elements": "Si O Si Si Si O O O O Si O O Si O O O O O Si O O Si O O Si Si O Si O Si O O O O Si O O Si O Si O O O Si Si O Si Si Si O Si O O O Si O O O O O O O O Si O O O O O Si O O O Hf Hf Hf Hf Hf Hf O Hf O Hf O O O O O Hf Hf O O O O Hf O O O Hf O O O O O Hf O O O O Hf Hf Hf Hf O O O O O O O O Hf O Hf O O O Hf O O O O Hf O O O O Hf O Hf O O Hf O O In In O Be In O O Be O O Be In Be O O O O", "tags": "111101100011101111100011001001100010010001111001001111000110010000110111121221211111212122211222211112121211212212112211112112211122112222221222111111111111111111", "positions_angstrom": [[9.315, 8.37, 11.819], [9.014, 9.966, 11.839], [6.512, 7.381, 11.735], [2.141, 6.951, 9.372], [8.864, 7.868, 6.389], [0.437, 1.158, 11.44], [1.178, 5.63, 9.338], [5.533, 2.681, 6.726], [7.373, 4.471, 6.086], [2.384, 2.802, 8.942], [2.349, 2.273, 12.864], [9.65, 4.001, 10.184], [5.74, 3.603, 11.051], [10.433, 10.126, 8.617], [4.811, 0.054, 11.017], [8.785, 1.215, 9.843], [9.368, 7.888, 10.27], [3.088, 1.518, 9.681], [8.071, 7.377, 9.411], [9.747, 3.645, 5.438], [7.304, 3.575, 8.531], [9.928, 2.061, 5.818], [6.119, 6.003, 12.407], [0.144, 7.87, 12.593], [4.35, 5.27, 8.846], [6.373, 3.944, 7.237], [2.098, 7.484, 10.895], [0.784, 9.171, 7.605], [3.167, 4.187, 8.727], [3.111, 9.626, 15.055], [0.756, 5.369, 11.867], [6.188, 0.344, 5.708], [8.029, 0.079, 7.553], [1.421, 7.861, 8.291], [0.606, 4.622, 10.45], [2.064, 2.247, 7.479], [4.922, 0.519, 8.06], [2.637, 2.077, 14.415], [10.311, 8.581, 6.468], [8.949, 4.845, 6.219], [3.718, 6.763, 8.926], [2.479, 6.676, 13.385], [7.935, 7.806, 12.518], [8.542, 4.448, 9.095], [4.658, 1.037, 9.673], [1.906, 10.106, 6.922], [2.13, 1.106, 6.345], [9.388, 1.008, 11.338], [5.07, 1.144, 6.56], [5.334, 5.141, 7.578], [5.105, 9.881, 12.491], [6.514, 10.276, 13.238], [5.526, 2.332, 9.986], [7.924, 5.816, 9.629], [7.746, 10.481, 5.947], [3.649, 1.097, 5.762], [9.071, 6.394, 5.714], [5.143, 4.896, 10.196], [7.307, 3.682, 11.344], [9.815, 1.931, 7.447], [0.899, 1.515, 5.347], [4.225, 2.274, 14.776], [9.45, 4.824, 7.776], [9.256, 0.728, 8.386], [8.181, 7.773, 7.874], [7.981, 8.925, 5.508], [4.902, 3.364, 12.385], [8.5, 1.701, 12.537], [8.751, 1.072, 5.23], [1.403, 6.849, 12.238], [6.745, 7.887, 10.197], [1.481, 3.214, 10.292], [5.14, 9.14, 18.686], [6.916, 9.249, 22.341], [5.185, 7.701, 17.221], [8.666, 6.665, 21.242], [5.164, 1.413, 21.239], [3.404, 5.144, 18.62], [5.164, 6.662, 21.243], [7.876, 3.954, 14.031], [6.866, 4.977, 18.703], [10.41, 6.312, 17.166], [7.037, 5.212, 15.21], [8.637, 9.087, 18.819], [1.663, 0.044, 22.71], [8.532, 3.894, 18.946], [10.419, 5.256, 20.762], [1.681, 6.468, 19.064], [10.416, 9.252, 22.342], [1.664, 6.663, 21.246], [10.412, 0.006, 20.757], [1.598, 1.13, 19.092], [10.312, 3.513, 17.208], [3.413, 0.001, 20.755], [10.416, 4.0, 22.343], [6.916, 2.526, 20.951], [1.663, 2.85, 22.767], [5.104, 6.432, 19.058], [8.647, 7.536, 17.37], [3.388, 1.293, 17.239], [8.648, 6.398, 19.083], [8.666, 8.101, 22.768], [1.823, 8.617, 15.311], [5.164, 0.042, 22.712], [6.944, 10.289, 18.572], [10.416, 7.782, 20.951], [10.253, 8.82, 16.944], [5.204, 3.838, 18.872], [8.663, 0.042, 22.716], [3.457, 10.379, 18.613], [8.666, 1.414, 21.241], [3.416, 9.249, 22.34], [10.382, 10.258, 18.625], [1.665, 8.103, 22.77], [5.169, 1.175, 19.069], [5.566, 7.41, 15.078], [6.917, 10.499, 20.756], [3.414, 7.776, 20.954], [6.86, 3.828, 16.777], [0.0, 0.947, 16.95], [3.948, 9.771, 13.65], [5.074, 2.499, 17.348], [10.415, 2.534, 20.948], [1.656, 2.576, 17.361], [6.804, 6.341, 17.209], [6.916, 7.776, 20.952], [8.662, 5.292, 22.713], [1.515, 7.551, 17.253], [8.724, 1.071, 19.072], [1.795, 9.15, 18.445], [5.165, 2.85, 22.766], [3.411, 5.249, 20.76], [10.339, 4.928, 18.677], [3.446, 3.786, 17.142], [6.913, 5.25, 20.758], [3.414, 2.527, 20.952], [5.163, 5.291, 22.715], [3.414, 3.998, 22.343], [8.667, 2.85, 22.769], [1.662, 1.415, 21.238], [7.01, 8.912, 16.891], [5.165, 8.101, 22.766], [6.915, 3.998, 22.341], [1.665, 5.293, 22.722], [6.85, 1.233, 17.129], [7.266, 8.66, 14.734], [4.446, 6.389, 13.603], [8.788, 10.135, 14.464], [8.047, 0.316, 13.23], [8.583, 2.418, 17.372], [1.658, 3.961, 18.884], [2.162, 0.485, 14.872], [4.844, 3.4, 13.886], [5.231, 8.281, 12.189], [1.649, 2.876, 15.373], [7.901, 3.243, 12.68], [0.163, 10.125, 15.306], [1.605, 2.057, 11.619], [3.374, 6.671, 17.08], [5.15, 4.741, 14.665], [4.003, 9.371, 16.387], [8.33, 6.939, 15.332]]}, "structure_after_r2SCAN": {"cell_angstrom": [10.5, 10.5, 28.0], "elements": "Si O Si Si Si O O O O Si O O Si O O O O O Si O O Si O O Si Si O Si O Si O O O O Si O O Si O Si O O O Si Si O Si Si Si O Si O O O Si O O O O O O O O Si O O O O O Si O O O Hf Hf Hf Hf Hf Hf O Hf O Hf O O O O O Hf Hf O O O O Hf O O O Hf O O O O O Hf O O O O Hf Hf Hf Hf O O O O O O O O Hf O Hf O O O Hf O O O O Hf O O O O Hf O Hf O O Hf O O In In O Be In O O Be O O Be In Be O O O O", "tags": "111101100011101111100011001001100010010001111001001111000110010000110111121221211111212122211222211112121211212212112211112112211122112222221222111111111111111111", "positions_angstrom": [[9.263, 8.463, 11.754], [9.239, 10.044, 11.728], [6.437, 7.496, 11.7], [2.143, 6.96, 9.372], [8.864, 7.868, 6.389], [0.276, 1.551, 11.738], [1.188, 5.641, 9.3], [5.533, 2.681, 6.726], [7.373, 4.471, 6.086], [2.384, 2.802, 8.942], [2.502, 2.609, 12.695], [9.654, 4.022, 10.157], [5.789, 3.601, 10.969], [10.433, 10.126, 8.617], [4.735, 0.034, 10.856], [8.826, 1.276, 9.83], [9.292, 7.896, 10.239], [3.071, 1.532, 9.666], [8.007, 7.384, 9.394], [9.747, 3.645, 5.438], [7.304, 3.575, 8.531], [9.928, 2.061, 5.818], [6.133, 6.158, 12.505], [0.006, 7.837, 12.558], [4.35, 5.27, 8.846], [6.373, 3.944, 7.237], [2.047, 7.483, 10.898], [0.784, 9.171, 7.605], [3.167, 4.187, 8.727], [2.784, 9.856, 14.788], [0.716, 5.369, 11.829], [6.188, 0.344, 5.708], [8.029, 0.079, 7.553], [1.421, 7.861, 8.291], [0.592, 4.651, 10.403], [2.064, 2.247, 7.479], [4.922, 0.519, 8.06], [2.486, 2.342, 14.272], [10.311, 8.581, 6.468], [8.949, 4.845, 6.219], [3.718, 6.763, 8.926], [2.298, 6.755, 13.418], [7.808, 8.088, 12.42], [8.518, 4.458, 9.109], [4.632, 1.068, 9.608], [1.906, 10.106, 6.922], [2.13, 1.106, 6.345], [9.309, 1.123, 11.383], [5.07, 1.144, 6.56], [5.334, 5.141, 7.578], [4.878, 9.961, 12.361], [6.203, 10.495, 13.148], [5.516, 2.358, 9.906], [7.871, 5.828, 9.579], [7.746, 10.481, 5.947], [3.649, 1.097, 5.762], [9.071, 6.394, 5.714], [5.078, 4.91, 10.243], [7.359, 3.841, 11.146], [9.815, 1.931, 7.447], [0.899, 1.515, 5.347], [4.065, 2.5, 14.76], [9.45, 4.824, 7.776], [9.256, 0.728, 8.386], [8.181, 7.773, 7.874], [7.981, 8.925, 5.508], [5.191, 3.191, 12.383], [8.221, 1.802, 12.419], [8.751, 1.072, 5.23], [1.278, 6.869, 12.221], [6.644, 7.876, 10.127], [1.459, 3.241, 10.243], [4.791, 9.47, 18.416], [6.547, 9.604, 22.03], [4.85, 7.995, 16.984], [8.297, 7.02, 20.931], [4.794, 1.768, 20.928], [3.052, 5.463, 18.314], [4.795, 7.018, 20.932], [7.819, 4.124, 13.882], [6.53, 5.28, 18.406], [10.065, 6.652, 16.889], [6.88, 5.458, 14.901], [8.292, 9.43, 18.546], [1.294, 0.399, 22.399], [8.204, 4.214, 18.662], [10.05, 5.612, 20.452], [1.325, 6.808, 18.764], [10.046, 9.607, 22.031], [1.295, 7.018, 20.935], [10.042, 0.361, 20.447], [1.213, 1.479, 18.79], [9.973, 3.871, 16.886], [3.044, 0.356, 20.444], [10.046, 4.355, 22.033], [6.547, 2.882, 20.641], [1.293, 3.205, 22.456], [4.757, 6.762, 18.755], [8.316, 7.866, 17.133], [3.004, 1.599, 16.962], [8.3, 6.727, 18.801], [8.297, 8.456, 22.458], [1.457, 8.913, 15.012], [4.795, 0.397, 22.401], [6.579, 10.633, 18.275], [10.047, 8.137, 20.64], [9.912, 9.159, 16.668], [4.851, 4.178, 18.513], [8.294, 0.398, 22.405], [3.108, 10.692, 18.332], [8.297, 1.769, 20.93], [3.046, 9.605, 22.029], [10.033, 10.603, 18.337], [1.295, 8.458, 22.459], [4.808, 1.508, 18.751], [5.242, 7.735, 14.881], [6.548, 10.855, 20.445], [3.045, 8.131, 20.643], [6.614, 4.131, 16.489], [-0.323, 1.297, 16.649], [3.616, 9.881, 13.37], [4.701, 2.795, 17.007], [10.045, 2.889, 20.638], [1.292, 2.909, 17.093], [6.494, 6.645, 16.918], [6.547, 8.131, 20.642], [8.293, 5.647, 22.402], [1.171, 7.874, 16.977], [8.364, 1.42, 18.744], [1.439, 9.487, 18.155], [4.796, 3.205, 22.455], [3.042, 5.604, 20.449], [9.991, 5.258, 18.386], [3.063, 4.11, 16.844], [6.543, 5.605, 20.447], [3.045, 2.882, 20.641], [4.794, 5.646, 22.405], [3.044, 4.353, 22.032], [8.297, 3.206, 22.458], [1.293, 1.77, 20.927], [6.659, 9.219, 16.647], [4.796, 8.456, 22.455], [6.546, 4.353, 22.03], [1.295, 5.648, 22.412], [6.479, 1.542, 16.804], [6.982, 8.91, 14.55], [4.263, 6.568, 13.507], [8.444, 10.45, 14.353], [7.601, 0.71, 13.323], [8.243, 2.748, 17.049], [1.301, 4.298, 18.604], [1.936, 0.762, 14.574], [4.774, 3.51, 13.786], [5.113, 8.363, 12.103], [1.385, 3.142, 15.076], [7.812, 3.405, 12.549], [-0.126, 10.467, 15.051], [1.537, 2.303, 11.637], [3.027, 6.985, 16.788], [4.971, 4.894, 14.471], [3.649, 9.656, 16.134], [8.065, 7.208, 15.072]]}, "run_times": ["melt and quench of 2 cells with the learned potential PET-MAD, 64 runs (162 atoms): 2,107 to 5,176 s each on 4 vCPUs (AMD EPYC, Intel Xeon).", "r²SCAN relaxation, 128 runs (162 atoms): 114 to 849 s each on 16 vCPUs (AMD EPYC, Intel Xeon).", "HSE06 single point, 4 runs (162 atoms): 663 to 802 s each on 16 vCPUs (Intel Xeon)."]}